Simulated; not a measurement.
{"material": "amorphous Ti₃₉Al₃₇Hf₂₄ oxide", "nominal_atomic_percent": {"Al": 13.14, "Hf": 8.53, "O": 64.48, "Ti": 13.85}, "how_its_cells_were_made": "The learned potential PET-MAD-S 1.6 cooled 6 melts of about 101 atoms (starting temperature 3800 to 4400 K) at 84 to 98 K/ps, with its pressure corrected to DFT's, to 45% of their starting temperature, and then to 300 K in a few ps. VASP, in r²SCAN+rVV10 without spin, then relaxed each glass's atoms and volume at 0 K. Springs kept the hot anions from pairing. So fast a quench leaves more disorder than a real glass has, and the composition may really crystallise or unmix.", "cell": "Number 5 of 6. One cell's values scatter about the glass's.", "atoms_in_the_cell": {"Al": 12, "Hf": 8, "O": 62, "Ti": 14}, "structure": {"method": "A learned potential's quench, last relaxed in r²SCAN+rVV10 by our DFT code.", "cubic_cell_side_angstrom": 10.441, "positions_angstrom": {"Al": [[10.0, 7.89, 5.84], [2.45, 4.69, 4.98], [10.21, 5.38, 3.8], [8.52, 8.74, 8.09], [10.26, 9.56, 3.58], [0.58, 9.39, 9.11], [1.28, 3.94, 0.12], [10.23, 0.32, 1.29], [9.38, 5.8, 9.73], [9.6, 7.65, 1.7], [7.75, 3.64, 8.17], [8.95, 5.59, 6.89]], "Hf": [[8.55, 3.4, 1.34], [4.7, 0.33, 0.75], [1.55, 10.29, 6.25], [4.57, 9.83, 4.56], [8.06, 0.97, 9.42], [2.39, 1.75, 2.77], [7.33, 10.29, 2.56], [3.36, 7.05, 9.75]], "O": [[1.58, 5.54, 3.67], [2.05, 10.11, 8.27], [2.9, 3.11, 4.32], [9.31, 7.26, 0.1], [5.18, 6.24, 10.04], [0.8, 8.98, 4.96], [6.99, 8.0, 2.94], [0.13, 1.49, 5.72], [7.24, 2.05, 2.54], [2.75, 6.52, 7.74], [9.87, 1.47, 8.41], [7.15, 8.16, 9.08], [1.57, 4.34, 6.44], [9.1, 9.42, 1.88], [3.19, 9.04, 6.31], [5.83, 4.27, 3.89], [3.72, 5.94, 5.14], [0.73, 8.38, 2.33], [9.0, 8.51, 4.49], [9.25, 9.71, 9.44], [4.68, 3.55, 6.37], [8.4, 7.42, 6.79], [10.02, 4.5, 0.34], [9.24, 6.3, 2.72], [5.41, 8.17, 5.48], [5.46, 6.16, 7.11], [5.17, 1.58, 4.48], [10.0, 6.06, 5.46], [10.33, 5.98, 8.21], [1.0, 10.27, 0.2], [4.85, 6.24, 2.61], [1.27, 3.4, 8.87], [4.59, 8.16, 8.23], [9.41, 3.78, 7.33], [5.33, 10.07, 2.62], [7.35, 4.55, 6.57], [2.22, 5.31, 9.94], [6.95, 6.22, 4.69], [4.35, 2.16, 1.85], [7.88, 5.43, 8.78], [8.93, 0.48, 3.78], [7.75, 2.13, 5.42], [2.31, 1.77, 6.91], [6.97, 2.05, 7.89], [2.85, 7.17, 1.34], [3.37, 8.38, 3.69], [7.84, 3.05, 9.89], [7.16, 4.76, 1.63], [2.83, 0.58, 4.68], [1.51, 8.05, 9.87], [4.57, 0.87, 9.25], [1.62, 2.92, 1.45], [4.85, 0.48, 6.63], [9.61, 3.65, 3.47], [6.77, 0.24, 0.53], [9.16, 1.52, 0.77], [6.75, 10.03, 4.73], [7.67, 10.17, 7.41], [0.66, 0.63, 2.82], [2.95, 0.03, 1.83], [10.39, 8.89, 7.36], [3.81, 9.12, 10.33]], "Ti": [[6.59, 6.0, 2.84], [1.55, 5.19, 8.08], [3.72, 2.09, 5.84], [0.37, 2.55, 7.44], [7.23, 8.07, 4.77], [6.3, 6.7, 8.76], [5.79, 4.9, 5.74], [5.62, 2.66, 3.12], [4.05, 7.36, 6.49], [6.75, 0.9, 6.4], [9.27, 2.06, 4.54], [2.07, 8.94, 1.11], [3.91, 9.96, 8.3], [3.18, 6.77, 3.1]]}}, "density": {"method": "The volume that VASP's r²SCAN+rVV10 gave after the learned potential's quench.", "known_error": "It was 4% from the measured density (root mean square) in 45 oxide glasses and dense films.", "g_per_cm3": 4.98}, "thermal_conductivity": {"method": "Calculated by the harmonic theory of Allen and Feldman, in r²SCAN+rVV10 without spin, by our plane-wave PAW DFT code. That relaxed the cell's atoms again at its volume, to 0.003 eV/Å, and found its force constants by perturbation theory, at 500 eV and Γ. They were interpolated to 4×4×4 wavevectors, with the long-ranged forces of the Born charges. A mode's diffusivity sums its couplings to the others by the heat flux, and we gave that sum's delta function a Gaussian's standard deviation of 1.4 meV, which is four spacings of the lower half of the modes. The modes have Bose–Einstein statistics, and the structure is frozen at every temperature. Anharmonicity, the long free paths of sound waves, any electrons' heat and a film's interfaces are left out.", "known_error": "It usually reads low, and it failed its check on films. For about 55 bulk oxide glasses at room temperature, it gave a median 0.8 of the measured value, and 0.65 to 1.1 for eight in ten. About a quarter of those were measured as diffusivities, which we multiplied by our own heat capacities. For 19 oxide and nitride films the median was 0.8 too, but that range was 0.5 to 1.6, and it predicted the changes between one laboratory's films no better than assuming none. In–Zn and In–Ga–Zn oxides read 0.45 to 0.75, and no oxide of Hf or Zr could be checked. Other temperatures are nearly unchecked, and the cold values can be much lower still, as Si₃N₄'s was at 100 K.", "at_300_k_w_per_m_k": 0.98, "along_x_y_and_z_at_300_k_w_per_m_k": [0.954, 1.04, 0.947], "by_temperature_w_per_m_k": {"100 K": 0.411, "150 K": 0.618, "200 K": 0.776, "250 K": 0.893, "300 K": 0.98, "400 K": 1.09, "500 K": 1.15, "600 K": 1.19}}, "dielectric_response": {"method": "Perturbation theory in r²SCAN+rVV10 by our DFT code, on a shifted 2×2×2 mesh, with the ions' part from the harmonic modes at Γ. One soft mode can dominate that part in a cell.", "known_error": "These weren't themselves checked against measurements. In 356 oxide cells both constants were a median 2% above those of a method in VASP, whose static constant erred by about 25% against measured oxides. That one was 1.6 to 1.8 times too high for five of nine films with much La or Zr, and only 0.4 to 0.6 of the four highest measured constants, those of Nb₂O₅, SrTa₂O₆, LaLuO₃ and a bismuth borate.", "electronic_dielectric_constant": 4.12, "static_dielectric_constant": 17.7, "mean_born_charges_e": {"Al": 3.11, "Hf": 5.05, "O": -2.3, "Ti": 4.62}}, "run_times": ["r²SCAN+rVV10 relaxation, perturbation theory with a field and Allen–Feldman sums in our DFT code (96 atoms): 469 s on 16 vCPUs (AMD EPYC)."]}